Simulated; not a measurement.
{"formula": "CsCrVCl6", "space_group": "P312", "property": "band gap", "method": {"name": "HSE06, without phonons or spin–orbit coupling", "program": "dft", "known_error": "In our tests on 44 magnetic insulators of 3d metals, HSE06 missed the measured gap, mostly an edge of absorption, by 0.7 eV on average, and was usually too wide."}, "notes": ["The least direct gap is taken within one spin.", "HSE06's band edges were sought on its k-mesh, at points where the ground state's bands lie at or near their edges, and where its own levels pointed to a narrower gap. So a place that symmetry doesn't fix is usually taken from those bands, and is only rough.", "HSE06 can hold up moments and open a false gap in a compound that is really a metal, as many with one d electron or a mixed valence are.", "Coordinates of k are in the reciprocal axes of the conventional cell.", "The remaining notes are on the crystal's structure and ground state.", "r²SCAN+U+rVV10 can choose the wrong magnetic order, or give one to a crystal that really has none."], "caution": "The crystal's structure or ground state is in some doubt; see the notes after the results.", "structure": {"cell": {"a": 6.255, "c": 7.824}, "sites": [["Cs", "1a", 0, 0, 0], ["Cr", "1d", "1/3", "2/3", 0.5], ["V", "1f", "2/3", "1/3", 0.5], ["Cl", "6l", 0.0136, 0.3682, 0.3261]], "relaxed_in": "r²SCAN+U+rVV10 (U = 1 eV on Cr and 1 eV on V)", "starting_structure": "a calculated one from the Alexandria database"}, "values": {"band_gap_eV": 2.0, "gap_type": "indirect, but nearly direct", "valence_top_at": "M", "conduction_bottom_at": "near k = (0.21, 0.21, 0.4)", "least_direct_gap_eV": 2.02, "least_direct_gap_at": "near k = (0.21, 0.21, 0.4)", "sizes_of_the_largest_moments_within_atomic_spheres_μB": {"Cr": 2.81, "V": 2.48}}, "ground_state": {"method": "r²SCAN+U+rVV10", "program": "dft", "energy_above_hull_meV_per_atom": 42, "band_gap_eV": 1.06, "magnetic_order": "ferromagnetic", "kind_of_order_is_decided_in_this_method": false}, "notes_on_the_results": {"notes": ["Both edges belong to the majority spin.", "The remaining notes are on the crystal's structure and ground state.", "The magnetic order is undecided, since the lowest states are too close to rank with confidence."]}, "run_times": {"this_property": ["HSE06 single point with band energies (9 atoms, 24 k-points, bands at 2 k-points, spin-polarised): 51 s on 16 vCPUs (Intel Xeon)."]}}